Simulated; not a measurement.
{"formula": "RbNpF5", "space_group": "C2/c", "property": "magnetic ground state among collinear orders", "method": {"name": "r²SCAN", "program": "dft", "known_error": "On compounds of Ce, Yb and the actinides in our tests, it told rightly whether a magnet has a net moment or is an antiferromagnet in 29 of 41, and gave moments to 30 of 43 that have no magnetic order."}, "notes": ["The moments are spins alone, and a site's is that within a sphere whose radius is about 0.4 of its atom's shortest bond.", "The values with spin–orbit coupling rest on a further run, with no atom moved and the spins started along c. All the others leave it out. A small change in an actinide's spin doesn't show that the coupling matters little.", "A partly filled 5f shell has several states in r²SCAN, and a calculation can end in one that is up to 0.1 eV per atom above the lowest, with another gap and another ranking of the magnetic orders.", "The moments on neptunium are the spins alone, without the orbital moment, which opposes the spin and is usually as large or larger. The real moments on neptunium, and their order, may be quite different, or they may vanish.", "r²SCAN puts the filled 5f levels of neptunium too high and the empty ones too low, so the real gap may be much wider than r²SCAN's, as it was by 1.5 to 2 eV in our tests of three dioxides."], "caution": "Some of these results are doubtful; see the notes after them.", "values": {"magnetic_order": "antiferromagnetic", "kind_of_order_is_decided_in_this_method": true, "net_moment_μB_per_formula_unit": 0.0, "site_moments_μB": {"Np": [2.52, -2.52]}, "with_spin_orbit": {"sizes_of_spin_moments_μB": {"Np": 2.4}}, "without_it_on_the_same_k_points": {"sizes_of_spin_moments_μB": {"Np": 2.52}}, "list_of_orders": [{"order": "the ground state's order (spins opposed in all of the Np–Np pairs at 4.51 Å and half at 6.62 Å)", "energy_meV_per_magnetic_atom": -1.0}, {"order": "spins opposed in half of the Np–Np pairs at 4.51 Å and 3/4 at 6.62 Å", "energy_meV_per_magnetic_atom": -0.5}, {"order": "spins opposed in half of the Np–Np pairs at 4.51 Å and 1/4 at 6.62 Å", "energy_meV_per_magnetic_atom": -0.5}, {"order": "spins opposed in none of the Np–Np pairs at 4.51 Å and all at 6.62 Å", "energy_meV_per_magnetic_atom": -0.1}, {"order": "parallel spins", "energy_meV_per_magnetic_atom": 0}]}, "structure": {"cell": {"a": 10.699, "b": 7.79, "c": 9.022, "beta": 114.74}, "sites": [["Rb", "4e", 0, 0.4747, 0.25], ["Np", "4a", 0, 0, 0], ["F", "4e", 0, 0.0444, 0.25], ["F", "8f", 0.0059, 0.2735, 0.9795], ["F", "8f", 0.217, 0.0089, 0.6087]], "relaxed_in": "r²SCAN", "starting_structure": "a calculated one from the Alexandria database"}, "ground_state": {"method": "r²SCAN", "program": "dft", "energy_above_hull_meV_per_atom": 72}, "notes_on_the_results": {"notes": ["By their coarse meshes of k-points, the list's energies can be several meV off.", "Spins are opposed in all of the Np–Np pairs at 4.51 Å. The spins form alternating (001) layers, 4.1 Å apart. The pairs that F bridges at over 140° are Np–F–Np at 4.51 Å (163°), all opposed.", "This is the lowest state found from seven collinear starts. The list's distances and energies, per Np, are from rougher runs with fewer k-points, on the structure relaxed from parallel spins. With the full k-points, and relaxed only where that promised a gain, this state lies 0.9 meV per Np below parallel spins. Relaxing this order promised next to no gain, so its structure is the one to which the parallel start relaxed. The list leaves out the state without moments, which lies at +2221."]}}